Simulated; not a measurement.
{"formula": "ZrTe4", "space_group": "P4/mcc", "property": "phonon spectrum", "method": {"name": "harmonic phonons by finite displacements in r²SCAN+rVV10", "program": "The DFT code for the forces and phonopy 4.13 for the interpolation, with our own scripts for the force constants and sums", "known_error": "In our tests on crystals that r²SCAN makes metals without moments, the entropy at 298 K was typically 2% from the measured one and at worst 13% too low (13 crystals), the highest optical frequency at Γ, without any longitudinal shift, typically 4% and at worst 14% (14), and the zone's boundary wasn't tested."}, "notes": ["The force constants are from frozen waves at 6 distinct wavevectors, on a superlattice that is at least 13 Å across.", "The electrons are smeared by 0.15 eV, which weakens any anomaly that comes from the Fermi surface.", "The sums over the modes are given whether or not the crystal survives to each temperature, and leave out anharmonicity, thermal expansion and the electrons' part.", "The k-points can move a metal's low modes far: in our tests a denser mesh raised one by half in one metal, and made a large imaginary one real in another.", "An instability that the Fermi surface causes between the calculated wavevectors could be missed, as could a weak one to a uniform strain.", "The Debye temperature is that of a Debye spectrum with the same mean frequency, and can lie far from the usual one, which rests on the sound waves.", "The dispersion's lines are in the reciprocal axes of the conventional cell, and run from Γ up to the wave that doubles the primitive cell. A point with * is interpolated, which is least sure for the lowest branches, and can make a real mode imaginary.", "The values leave out spin–orbit coupling."], "structure": {"cell": {"a": 6.582, "c": 7.273}, "sites": [["Zr", "2a", 0, 0, 0.25], ["Te", "8m", 0.141, 0.3336, 0]], "relaxed_in": "r²SCAN+rVV10", "starting_structure": "a calculated one, made by putting other elements into a structure from the Materials Project or the Crystallography Open Database and relaxing it with the learned potential PET-OMat"}, "values": {"has_imaginary_modes": false, "highest_frequency_cm-1": 222, "optical_frequencies_at_gamma_cm-1": [61, 61, 82, 82, 87, 87, 88, 94, 95, 101, 101, 105, 112, 112, 120, 121, 121, 127, 137, 148, 163, 165, 179, 179, 202, 202, 218], "frequencies_at_zone_boundary_cm-1": {"X": [27, 42, 66, 66, 72, 72, 73, 77, 77, 90, 91, 95, 98, 99, 103, 103, 106, 114, 119, 122, 125, 154, 155, 161, 161, 173, 182, 198, 202, 220], "M": [33, 39, 54, 69, 69, 73, 73, 74, 74, 76, 76, 96, 101, 102, 110, 113, 114, 114, 116, 121, 130, 149, 149, 155, 155, 175, 175, 200, 200, 222], "Z": [37, 37, 37, 37, 70, 70, 88, 88, 90, 90, 90, 90, 110, 110, 111, 111, 111, 111, 114, 114, 142, 142, 164, 164, 191, 191, 191, 191, 192, 192], "A": [46, 46, 64, 64, 66, 66, 66, 66, 79, 79, 99, 99, 104, 104, 104, 104, 113, 113, 123, 123, 152, 152, 152, 152, 188, 188, 188, 188, 195, 195], "R": [56, 56, 62, 62, 65, 65, 73, 73, 79, 79, 101, 101, 101, 101, 103, 103, 108, 108, 115, 115, 158, 158, 158, 158, 188, 188, 191, 191, 193, 193]}, "dispersion_cm-1": {"(ζ, 0, 0)": {"ζ = 0": [0, 0, 0, 61, 61, 82, 82, 87, 87, 88, 94, 95, 101, 101, 105, 112, 112, 120, 121, 121, 127, 137, 148, 163, 165, 179, 179, 202, 202, 218], "ζ = 1/4*": [18, 27, 43, 65, 68, 76, 76, 78, 81, 90, 95, 97, 99, 102, 103, 108, 112, 116, 116, 124, 125, 144, 153, 161, 165, 176, 180, 200, 202, 219], "ζ = 1/2": [27, 42, 66, 66, 72, 72, 73, 77, 77, 90, 91, 95, 98, 99, 103, 103, 106, 114, 119, 122, 125, 154, 155, 161, 161, 173, 182, 198, 202, 220]}, "(ζ, ζ, 0)": {"ζ = 0": [0, 0, 0, 61, 61, 82, 82, 87, 87, 88, 94, 95, 101, 101, 105, 112, 112, 120, 121, 121, 127, 137, 148, 163, 165, 179, 179, 202, 202, 218], "ζ = 1/4*": [25, 40, 54, 62, 64, 75, 75, 76, 77, 85, 86, 100, 102, 105, 106, 106, 111, 114, 118, 122, 127, 146, 154, 159, 162, 177, 177, 200, 200, 220], "ζ = 1/2": [33, 39, 54, 69, 69, 73, 73, 74, 74, 76, 76, 96, 101, 102, 110, 113, 114, 114, 116, 121, 130, 149, 149, 155, 155, 175, 175, 200, 200, 222]}, "(0, 0, ζ)": {"ζ = 0": [0, 0, 0, 61, 61, 82, 82, 87, 87, 88, 94, 95, 101, 101, 105, 112, 112, 120, 121, 121, 127, 137, 148, 163, 165, 179, 179, 202, 202, 218], "ζ = 1/4*": [18, 18, 40, 53, 53, 86, 86, 87, 88, 88, 88, 92, 103, 103, 107, 112, 113, 115, 118, 118, 139, 145, 155, 163, 165, 183, 183, 199, 199, 213], "ζ = 1/2": [37, 37, 37, 37, 70, 70, 88, 88, 90, 90, 90, 90, 110, 110, 111, 111, 111, 111, 114, 114, 142, 142, 164, 164, 191, 191, 191, 191, 192, 192]}}, "density_of_states": {"bin_width_cm-1": 20, "percent_of_modes": [0, 3, 8, 17, 13, 24, 3, 11, 7, 11, 4, 0]}, "mean_frequency_cm-1": 115, "mean_frequency_by_element_cm-1": {"Zr": 162, "Te": 104}, "debye_temperature_of_the_mean_frequency_K": 221, "widest_gap_cm-1": 0, "zero_point_energy_meV_per_atom": 21.4, "vibrational_free_energy_meV_per_atom": {"50 K": 20, "100 K": 14, "200 K": -13, "298 K": -52, "600 K": -214, "1000 K": -490}, "vibrational_entropy_J_per_K_mol_atoms": {"50 K": 6.7, "100 K": 17.8, "200 K": 32.9, "298 K": 42.4, "600 K": 59.6, "1000 K": 72.2}, "isochoric_heat_capacity_J_per_K_mol_atoms": {"50 K": 11.7, "100 K": 19.6, "200 K": 23.4, "298 K": 24.2, "600 K": 24.8, "1000 K": 24.9}, "isochoric_specific_heat_at_298_K_J_per_g_K": 0.201, "mean_on_site_force_constant_N_per_m": {"Zr": 156, "Te": 92}, "rms_displacement_along_one_axis_at_298_K_Å": {"Zr": 0.091, "Te": 0.099}, "rms_displacement_along_one_axis_at_0_K_Å": {"Zr": 0.038, "Te": 0.039}, "rms_displacement_by_axis_at_298_K_Å": {"Zr": {"c": 0.097, "perpendicular to c": 0.088}, "Te": {"c": 0.104, "perpendicular to c": 0.096}}}, "ground_state": {"method": "r²SCAN+rVV10", "program": "dft", "energy_above_hull_meV_per_atom": 19, "magnetic_order": "none"}, "notes_on_the_results": {"notes": ["The zone's boundary is listed only where a wave doubles the cell. The softest mode there has 79% of its kinetic energy on Te and 21% on Zr, and moves the atoms mostly along c.", "The spectrum has no gap wider than 6 cm⁻¹."]}, "run_times": {"this_property": ["r²SCAN+rVV10 single point (10 atoms, 288 k-points): 34 s on 4 vCPUs (Intel Xeon).", "r²SCAN+rVV10 single point, 22 runs: from 32 s (10 atoms, 288 k-points) to 2.6 min (20 atoms, 144 k-points) on 16 vCPUs, summing to 33 min.", "phonopy, phonon spectrum and thermal properties from given force constants (10 atoms): 2 s on 4 vCPUs (Intel Xeon).", "phonopy, phonon density of states from given force constants (10 atoms): 1 s on 4 vCPUs (Intel Xeon).", "phonopy, phonon dispersion from given force constants (10 atoms): 1 s on 4 vCPUs (Intel Xeon).", "Together these used 8.8 vCPU-hours."]}}